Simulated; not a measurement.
{"step": "Ru(dmbd)(CO)3* + O* → Ru(dmbd)(CO)2* + CO2*", "covered_by": "O*, 10 in the cell, or 5.9 a nm²", "abbreviations": {"dmbd": "2,3-dimethylbutadiene, C6H10"}, "face": "Ru(10-15)", "about": "Part of a network of reactions for the thermal atomic layer deposition of Ru on itself. The slab was cut from the crystal at rev-vdW-DF2's lattice (a = 2.711, c = 4.276 Å), and is 7.2 Å thick, with its lowest 50% of atoms held. It has narrow (0001) terraces, between steps of both close-packed sorts. In rev-vdW-DF2's tests of this slab with Cl, CO and an adatom, a finer k-mesh than the energies' moved an energy of adsorption by up to 0.01 eV (0.6%), a wider cell (where the site was the same) by 0.01 eV (0.6%), and more held layers by 0.13 eV (7.0%), where the percentages are of those energies' mean size.", "method": "Plane-wave PAW DFT in our DFT code. rev-vdW-DF2 made the structures and vibrations, from starts that learned potentials proposed, and r²SCAN+rVV10, optB88-vdW and RPBE are single points on those structures. optB88-vdW is close kin to rev-vdW-DF2, so their agreement shows little. RPBE has no dispersion, so it binds large fragments too weakly, to the slab and to each other. A star marks what is adsorbed. Energies are electronic, with no zero-point energy unless they say so. PET-MAD ran with D3 dispersion. The slab is Ru100, with its lowest 50 atoms held, in a cell of 1.69 nm² by 25 Å, with a dipole correction. Its k-mesh is 2×2 shifted for structures and 2×2 shifted for energies, which are extrapolated from a Gaussian smearing of 0.2 eV. Each energy had a search for lower electronic states. rev-vdW-DF2's also tested for a magnet, and the other methods have spin only where it found one. In a bond or a structure the slab's atoms are marked (s) and the layer's (l), and z is from the slab's highest atom under the layer alone. Atoms count as bonded within 1.22 times the sum of their covalent radii plus 0.1 Å, and hollows of different stacking aren't told apart. Wavenumbers are with the slab held still, so by the reduced mass the stretch of a bond to one of its atoms is too low, by up to about half where that atom is much the lighter. The layer is held still too, so the stretch of a heavy atom's bond to one of its light atoms can be several times too low. The layer's copies are spectators, and whatever the equation names is added to them. Every structure has that same count, which stay whole on the slab but are arranged anew, and its energy is taken against the layer alone, as its own search arranged it, which needn't be the lowest way. What is added can squeeze the spectators into the rest of a small cell, which can cost more than on a wide face at this coverage. Only a metal atom that is added, bare or in a complex, may bond to spectators, and not if one of its ligands is their like. Any other bond to one counts as another species, and so as another step. Whether such a layer would form, or last at a process's temperature, isn't tested here. Each reactant and product is at its lowest found, in a cell of its own with the whole layer. But Ru(dmbd)(CO)3* was sought by landing the free molecule, so a lower form may lie behind a barrier. A path may pass through such a form, and the values still count from the given one.", "the_layer_alone_in_rev-vdW-DF2": {"copies_by_their_bonds": {"O to 3 Ru": 8, "O to 2 Ru": 2}}, "search": "The learned potential PET-MAD began 18 scans and 40 guesses with the bonds half made, tried tops in 96 further arrangements of the spectators, and refined the lowest. DFT tried 3 of its lowest paths, and a lower one may exist. Moves between sites, of the spectators too, are taken to be faster than the step.", "known_errors": ["Against 15 barriers of small molecules on Ru, Rh, Ir and NiAl, derived from measurements (three are those of functionals that match molecular beams, one of them RPBE), the mean absolute error was 0.41 eV (46% of the mean size) in rev-vdW-DF2, 0.50 (55%) in r²SCAN+rVV10, 0.35 (39%) in optB88-vdW and 0.16 (18%) in RPBE. On average rev-vdW-DF2 put the 7 from the gas 0.56 eV (77%) too low, the 5 splittings on the surface 0.29 eV (31%) too low and the 3 recombinations 0.28 eV (22%) too high. In rev-vdW-DF2, 29 differences between them of over 0.2 eV (0.87 on average) were 58% off, and 86% had the right sign. So rev-vdW-DF2 missed our pass mark (0.2 eV and 25%, with differences under 50% off and 85% right in sign). RPBE met it. Trends between faces are barely tested. No measured case had a halogen, a precursor or a large ligand, or was on Mo or a silicide.", "In all 26 whole reactions that were checked against tabulated enthalpies (of metal halides, carbonyls and RuO₄), all four methods put the way from the gaseous precursor to the film too far uphill, by a mean 1.6 to 1.9 eV a molecule (47% to 57% of the mean size). Their spread doesn't show this error, and how it's shared among the steps is unknown.", "That check is of clean faces. Among spectators only two values were checked, water's binding among O on Ru and CO's barrier to burning among O on Rh (with 0.44 of a layer, against the measured 0.5), and the mean absolute error was 0.18 eV (20% of the mean size) in rev-vdW-DF2, 0.33 (37%) in r²SCAN+rVV10, 0.18 (21%) in optB88-vdW and 0.27 (30%) in RPBE. These are too few for a pass.", "A lower arrangement may exist. A fragment that is no step's reactant has seldom had such a start.", "Of 161 random states and tops on covered faces, a search twice as long from another seed found one lower by over 0.1 eV for 29 (18%), by 1.12 eV at most, and only a higher one for 25. It found one for 1 of the 2 that had none.", "In 14 random cases with no spin in the narrower cells, VASP's r²SCAN+rVV10 gave the saddles' heights over their two ends within 0.008 eV of this program's on average (1.0% of their mean size), and 0.04 eV at worst."], "outcome": "The top is a saddle that was converged on DFT's forces, with a negative curvature along its mode. DFT relaxations from its two sides gave the structures before and after it. Those could stop at 0.05 eV/Å, so either may be a shelf and no true minimum.", "top_above_the_reactants_eV": {"covered": {"rev-vdW-DF2": 1.15, "r²SCAN+rVV10": 1.13, "optB88-vdW": 1.13, "RPBE": 1.34, "range": "0.21 eV, 18% of their mean size (0.02 eV without RPBE)"}}, "rates": {"about": "By transition-state theory, at kT/h over the highest in free energy of the top and the two sides, with no tunnelling, diffusion or count of equivalent paths. Where two fragments meet, a constant is per site, and is to be multiplied by both coverages. The adsorbate's atoms vibrate harmonically on a rigid slab, with imaginary modes and those under 50 cm⁻¹ raised to that, which understates the entropy of what is loosely bound. They leave out the layer's own vibrations and the entropy of its arrangements. The products apart have no energy here, so no rise to them is counted.", "°C": [200, 300, 400], "forward": {"rev-vdW-DF2_zero_point_change_to_the_top_eV": -0.01, "rev-vdW-DF2_prefactor_over_the_top_at_300_°C_per_s": "5.6e+12", "log10_rate_constant_per_s": {"rev-vdW-DF2": [0.6, 2.7, 4.3], "r²SCAN+rVV10": [0.8, 2.9, 4.4], "optB88-vdW": [0.8, 2.9, 4.4], "RPBE": [-1.4, 1.1, 2.9], "range": [2.2, 1.8, 1.5], "range_without_RPBE": [0.2, 0.2, 0.1]}}}, "in_rev-vdW-DF2": {"apart": {"Ru(dmbd)(CO)3*": "Ru to 4 Ru; C to 2 Ru (×2); O to 1 Ru; C to 1 Ru; O to 2 Ru", "O*": "O to 3 Ru"}, "along_the_path": {"before": {"eV_against_the_top_on_the_structures_mesh": -0.57, "parting_Ru1–C22_Å": 2.05, "forming_C22–O24_Å": 2.68, "bonded": "Ru to 4 Ru; C to 2 Ru (×2); O to 1 Ru (×2); C to 1 Ru; O to 3 Ru"}, "top": {"eV_against_the_top_on_the_structures_mesh": 0.0, "parting_Ru1–C22_Å": 2.15, "forming_C22–O24_Å": 1.73, "bonded": "Ru to 5 Ru; C to 2 Ru (×2); O to 1 Ru (×2); C to 1 Ru; O to 2 Ru"}, "after": {"eV_against_the_top_on_the_structures_mesh": -0.52, "parting_Ru1–C22_Å": 3.13, "forming_C22–O24_Å": 1.37, "bonded": "Ru to 5 Ru; C to 2 Ru; O to 1 Ru (×2); C to 1 Ru; C to 3 Ru; O to 2 Ru"}}, "at_the_top": {"bonds_to_the_slab_Å": {"Ru1–Ru(s)": [2.94, 2.95, 2.97, 2.99, 3.11], "C18–Ru(s)": [2.03, 2.34], "O19–Ru(s)": [2.17], "C20–Ru(s)": [1.94], "C22–Ru(s)": [2.12, 2.45], "O23–Ru(s)": [2.1], "O24–Ru(s)": [1.93, 1.97]}, "own_bonds_Å": {"Ru1–C2": 2.29, "Ru1–C5": 2.33, "C2–C5": 1.42, "C5–C6": 1.5, "Ru1–C10": 2.26, "C5–C10": 1.44, "Ru1–C11": 2.19, "C10–C11": 1.43, "C10–C14": 1.5, "Ru1–C18": 2.01, "C18–O19": 1.23, "Ru1–C20": 2.21, "C20–O21": 1.19, "Ru1–C22": 2.15, "C22–O23": 1.25, "C22–O24": 1.73}, "bader_charge_e": -1.38, "bader_charges_e": {"Ru1": 0.6, "C2": -0.15, "C5": -0.05, "C6": 0.03, "C10": -0.06, "C11": -0.09, "C14": 0.03, "C18": 0.5, "O19": -1.07, "C20": 0.69, "O21": -1.1, "C22": 0.7, "O23": -1.08, "O24": -0.81}, "work_function_eV": {"the_layer_alone": 5.87, "with_it": 4.95}, "wavenumbers_cm-1": "389i 57 69 83 104 116 148 168 183 196 210 217 221 232 245 287 307 313 318 345 353 372 385 392 401 425 427 434 445 463 484 508 522 571 574 609 719 764 824 903 930 979 982 991 993 1007 1017 1178 1278 1334 1353 1364 1368 1393 1421 1433 1447 1456 1468 1474 1488 1688 2941 2943 3005 3017 3038 3046 3055 3074 3118 3133", "to_the_nearest_spectators_Å": ["H4–O(l) 2.38", "C20–O(l) 2.73", "O19–O(l) 2.95"], "structure_Å": "Ru1 0.00 0.00 1.20; C2 1.67 -0.09 2.76; H3 1.74 -1.17 2.92; H4 2.64 0.40 2.66; C5 0.63 0.67 3.34; C6 0.93 2.02 3.90; H7 0.05 2.68 3.97; H8 1.32 1.87 4.92; H9 1.71 2.53 3.33; C10 -0.68 0.09 3.35; C11 -0.78 -1.24 2.82; H12 -1.78 -1.66 2.68; H13 -0.03 -1.99 3.06; C14 -1.86 0.81 3.93; H15 -2.80 0.29 3.70; H16 -1.75 0.82 5.03; H17 -1.95 1.85 3.58; C18 -1.93 0.35 0.75; O19 -2.77 1.13 1.21; C20 -0.12 2.21 1.13; O21 -0.81 2.99 1.71; C22 0.59 -1.96 0.53; O23 0.17 -3.06 0.95; O24 2.30 -1.92 0.76; Ru(s) 0.63 -1.22 -1.45; Ru(s) -0.62 1.18 -1.61; Ru(s) -1.99 -1.06 -0.70; Ru(s) 2.66 -0.17 -0.07; Ru(s) 1.37 2.29 -0.11; Ru(s) -3.32 1.28 -0.88; Ru(s) -0.69 -3.46 -0.91; Ru(s) 3.92 -2.48 -0.12; O(l) 3.15 1.58 0.65; O(l) 1.84 4.07 0.75; O(l) -5.47 -0.04 1.18"}}, "notes": ["Ru(dmbd)(CO)3* is bound differently on the clean face (Ru to 5 Ru; C to 2 Ru (×2); C to 1 Ru (×2); O to 1 Ru (×2)), so the two faces' values are of unlike states.", "Some of the clean face's values are from a cell of another width.", "The clean face's top is no saddle.", "The two faces' tops are bound in unlike ways, so their difference includes a change of path."], "doubts": ["Some of these results are doubtful; see the notes after them."], "notes_on_the_results": {"doubts": ["On PET-MAD 18 of 112 starts of Ru(dmbd)(CO)3* on the clean face broke up, so it may split as it lands. Its state is only the lowest that stayed whole."]}, "run_times": ["a search for a fragment's layers with the learned potential PET-MAD (140 atoms): 4,876 s on 16 vCPUs (AMD EPYC).", "anneals by molecular dynamics, and relaxations with a learned potential, and not DFT (110 atoms): 48 s on one shared H100.", "relaxations with a learned potential, and not DFT (110 atoms): 1 s on one shared H100.", "rev-vdW-DF2 relaxation of a slab in our DFT code, 5 runs (110 atoms): 111 to 188 s each on 16 vCPUs (AMD EPYC).", "rev-vdW-DF2 single point on a slab in our DFT code, with a search for lower electronic states, 4 runs (110 to 134 atoms): 81 to 1,229 s each on 16 vCPUs (AMD EPYC, Intel Xeon).", "a search for a fragment's poses with the learned potential PET-MAD (123 atoms): 3,363 s on 16 vCPUs (Intel Xeon).", "a search for a step's saddles with the learned potential PET-MAD, 2 runs (124 to 134 atoms): 3,501 to 5,738 s each on 16 vCPUs (AMD EPYC, Intel Xeon).", "a search for a fragment's poses among spectators with the learned potential PET-MAD (133 atoms): 1,035 s on 16 vCPUs (AMD EPYC).", "rev-vdW-DF2 search for a saddle and its ends in our DFT code, with the learned potential PET-MAD choosing the steps (134 atoms): 5,070 s on 16 vCPUs (Intel Xeon).", "r²SCAN+rVV10 single point on a slab in our DFT code, with a search for lower electronic states, 2 runs (110 to 134 atoms): 308 to 335 s each on 16 vCPUs (AMD EPYC).", "optB88-vdW single point on a slab in our DFT code, with a search for lower electronic states, 2 runs (110 to 134 atoms): 96 to 225 s each on 16 vCPUs (AMD EPYC, Intel Xeon).", "RPBE single point on a slab in our DFT code, with a search for lower electronic states, 2 runs (110 to 134 atoms): 61 to 130 s each on 16 vCPUs (AMD EPYC, Intel Xeon).", "rev-vdW-DF2 force constants of an adsorbate by finite differences in our DFT code, 4 runs (134 atoms): 1,709 to 4,997 s each on 16 vCPUs (AMD EPYC, Intel Xeon)."]}